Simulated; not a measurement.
{"material": "amorphous Ge₄₁Si₂₅Se₂₉S₅", "family": "infrared chalcogenide glasses", "design": {"base": "Ge", "second": "Se", "second_percent": 29, "third": "Si", "third_percent": 25, "fourth": "S", "fourth_percent": 5}, "nominal_atomic_percent": {"Ge": 41.0, "S": 5.0, "Se": 29.0, "Si": 25.0}, "method": "One cell of this glass, which learned potentials quenched from the melt and DFT then relaxed. One cell's values scatter about the glass's. The melts were cooled under a load, which was chosen to bring six trial glasses near their measured densities. So fast a quench leaves more disorder than a real glass has, and the composition may really crystallise or unmix. VASP then calculated the cells in r²SCAN+rVV10 at one k-point, without spin. A cell counts as relaxed if no force is over 0.15 eV/Å. A learned potential proposes how the ions follow a strain or a field, and directions in which it slides are pinned. That can leave one cell's modulus a fifth too high. The moduli are Voigt's averages, an upper bound. Neighbours are counted within 0.4 Å of the sum of their covalent radii but not across four-membered rings, and their means are over the atoms. The mean bond length averages each kind of bond's median. The formation energy is from the elements' crystals and molecules, whose runs had their own cutoff and k-meshes, with no correction. The electrons' responses are plain r²SCAN's. The spectrum is of independent electrons on a finer mesh, with the empty bands raised by HSE06's shift. Tauc's line is fitted where α is 100,000 to 400,000 per cm. The index is at 1550 nm, from that spectrum alone. The index leaves out the defects' absorption, below the Tauc gap or under 0.25 eV in r²SCAN. A nearly gapless cell's index can be a fifth from the others'.", "check_against_measurements": {"summary": "Against measurements on chalcogenide films and glasses, this method's mean error, and its root-mean-square error in a change, were: density 3% low and 4% (32 cases, and 1 with no value); Young's modulus 14% low and 20% (32 cases); index 7% high and 11% (18 cases); dielectric constant κ 4% high and 24% (8 cases, and 2 with no value); Tauc gap 22% low and 29% (27 cases). Over amorphous materials of all sorts, they were 1% high and 2% for 50 bond lengths, and 1% high and 13% for 53 coordination numbers. Between like materials the Tauc gap did no better than predicting no change. There were too few cases to judge dielectric constant κ. No formation energy or thermal conductivity was compared.", "properties": {"density": {"bar": "met", "least_change_taken_as_resolved": "10%"}, "Young's modulus": {"bar": "missed, with an error in a change of 20%, against a bar of 13% and 44% for predicting no change", "least_change_taken_as_resolved": "22%"}, "refractive index": {"bar": "missed, with an error in a change of 11%, against a bar of 3.5% and 22% for predicting no change", "least_change_taken_as_resolved": "13%"}, "mean bond length": {"bar": "missed, with an error in a change of 2.7% among films, against a bar of 2% and 22% for predicting no change", "least_change_taken_as_resolved": "4%"}, "mean coordination number": {"bar": "missed, with an error in a change of 13% (15% among films), against a bar of 10% and 69% for predicting no change", "least_change_taken_as_resolved": "17%"}}, "failed": {"Tauc gap, between like materials": "an error in a change of 29%, against a bar of 9% and 24% for predicting no change"}}, "atoms_in_the_cell": {"Ge": 41, "S": 5, "Se": 29, "Si": 25}, "density_g_per_cm3": 3.937, "youngs_modulus_gpa": 46.191, "mean_coordination": 3.3, "mean_bond_length_angstrom": 2.394, "formation_energy_ev_per_atom": -0.067, "static_dielectric_constant": 12.641, "refractive_index": 3.408, "tauc_gap_ev": 0.981, "bulk_modulus_gpa": 31.141, "shear_modulus_gpa": 18.435, "electronic_dielectric_constant": 9.87, "hse06_gap_between_levels_at_gamma_ev": 0.982, "failures": [], "structure_from_the_learned_potential": {"cubic_cell_side_angstrom": 13.723, "positions_angstrom": {"Ge": [[2.427, 6.34, 2.212], [6.005, 11.591, 5.117], [2.069, 11.566, 6.358], [5.611, 5.056, 13.314], [12.11, 8.892, 5.511], [5.767, 10.604, 2.864], [7.9, 10.597, 9.061], [0.538, 8.482, 4.414], [4.824, 5.431, 9.138], [11.523, 8.621, 12.212], [6.592, 8.363, 12.476], [8.081, 12.986, 4.929], [7.546, 4.545, 11.997], [1.958, 9.118, 6.315], [7.823, 8.093, 10.279], [7.057, 0.354, 12.289], [9.589, 5.61, 12.685], [7.127, 5.709, 9.918], [13.644, 11.473, 11.132], [4.038, 2.913, 2.643], [0.568, 6.029, 3.843], [10.577, 10.086, 2.214], [4.119, 8.119, 6.687], [9.886, 10.676, 12.324], [4.808, 6.466, 3.219], [5.876, 4.608, 2.005], [3.874, 12.684, 5.062], [12.503, 7.191, 0.537], [7.841, 11.838, 11.293], [7.711, 8.204, 0.892], [12.671, 13.487, 7.638], [10.074, 7.186, 10.868], [12.941, 9.981, 7.587], [9.081, 10.763, 4.109], [4.654, 0.808, 1.346], [7.073, 0.288, 1.086], [10.417, 7.345, 4.622], [6.467, 8.269, 2.999], [11.646, 12.343, 12.179], [12.617, 11.544, 2.024], [0.893, 9.929, 2.374]], "S": [[0.423, 2.702, 4.285], [1.511, 0.061, 2.657], [2.48, 12.301, 8.456], [1.047, 1.003, 10.381], [11.283, 3.987, 4.327]], "Se": [[1.98, 5.272, 5.683], [12.834, 4.774, 0.484], [11.003, 0.418, 10.798], [5.936, 10.763, 12.597], [4.566, 7.109, 12.593], [5.523, 10.916, 8.629], [3.175, 4.093, 10.411], [11.078, 0.661, 4.114], [10.331, 0.926, 0.829], [12.423, 4.237, 10.493], [3.954, 7.622, 9.008], [8.512, 4.531, 6.452], [4.94, 0.417, 11.14], [2.543, 4.148, 0.886], [0.909, 8.506, 8.364], [10.999, 10.38, 9.055], [12.236, 2.154, 7.462], [12.035, 5.869, 7.469], [7.708, 8.457, 6.825], [8.279, 4.706, 2.47], [13.652, 9.108, 11.245], [1.181, 8.03, 0.69], [3.387, 10.693, 1.956], [1.715, 11.917, 12.685], [5.089, 4.472, 6.928], [8.453, 2.221, 9.224], [8.625, 12.791, 7.449], [13.713, 1.418, 0.031], [3.53, 1.276, 5.569]], "Si": [[0.277, 12.97, 5.735], [3.736, 1.292, 12.877], [3.831, 3.66, 12.585], [8.839, 10.305, 0.679], [8.753, 4.436, 8.724], [9.189, 6.405, 1.17], [10.764, 11.996, 7.439], [10.826, 5.428, 9.376], [12.263, 13.414, 0.444], [10.4, 1.915, 12.466], [3.442, 12.903, 2.7], [4.108, 6.027, 5.551], [8.31, 8.55, 4.603], [1.471, 0.904, 4.658], [0.623, 12.915, 9.3], [10.898, 7.633, 2.303], [10.547, 5.301, 5.827], [12.26, 2.299, 5.2], [11.395, 4.081, 12.549], [6.909, 11.604, 0.945], [12.363, 12.463, 4.215], [11.041, 10.981, 5.357], [1.585, 0.44, 12.389], [8.253, 2.304, 11.53], [5.817, 9.787, 6.691]]}}, "structure_relaxed_by_dft": {"cubic_cell_side_angstrom": 13.726, "positions_angstrom": {"Ge": [[2.412, 6.348, 2.244], [6.13, 11.642, 4.978], [2.087, 11.529, 6.36], [5.566, 5.055, 13.324], [12.067, 8.818, 5.66], [5.677, 10.562, 2.814], [7.831, 10.296, 9.425], [0.468, 8.439, 4.439], [4.756, 5.496, 9.143], [11.456, 8.67, 12.241], [6.552, 8.373, 12.542], [8.169, 13.076, 4.489], [7.502, 4.522, 12.009], [1.985, 9.102, 6.246], [7.795, 7.97, 10.408], [7.05, 0.369, 12.262], [9.592, 5.593, 12.641], [7.073, 5.634, 9.898], [13.663, 11.486, 11.119], [4.053, 2.93, 2.685], [0.509, 5.997, 3.819], [10.63, 10.044, 2.237], [4.217, 8.185, 6.613], [9.891, 10.747, 12.464], [4.806, 6.438, 3.212], [5.887, 4.593, 1.979], [3.929, 12.651, 5.084], [12.504, 7.234, 0.517], [7.904, 11.806, 11.347], [7.722, 8.182, 0.919], [12.622, 13.415, 7.711], [10.105, 7.198, 10.848], [12.842, 9.722, 7.9], [9.16, 10.737, 4.124], [4.659, 0.821, 1.343], [7.089, 0.329, 1.067], [10.43, 7.291, 4.584], [6.461, 8.256, 3.016], [11.694, 12.367, 12.208], [12.673, 11.54, 2.051], [0.886, 9.881, 2.435]], "S": [[0.486, 2.738, 4.493], [1.489, 0.116, 2.808], [2.487, 12.196, 8.498], [1.088, 0.991, 10.354], [11.299, 3.933, 4.343]], "Se": [[1.914, 5.43, 5.766], [12.831, 4.82, 0.471], [10.982, 0.415, 10.789], [5.932, 10.794, 12.626], [4.527, 7.135, 12.57], [5.817, 11.069, 8.463], [3.052, 4.247, 10.473], [11.199, 0.639, 4.041], [10.364, 0.88, 0.81], [12.435, 4.237, 10.474], [4.241, 7.799, 8.979], [8.47, 4.583, 6.448], [4.952, 0.523, 11.094], [2.481, 4.133, 0.943], [1.034, 8.356, 8.28], [10.278, 10.493, 8.995], [12.206, 2.091, 7.513], [12.055, 5.773, 7.447], [7.723, 8.351, 6.831], [8.318, 4.617, 2.329], [13.431, 9.126, 10.955], [1.178, 8.081, 0.683], [3.312, 10.792, 1.853], [1.797, 11.874, 12.618], [5.013, 4.478, 6.961], [8.437, 2.231, 9.229], [8.732, 13.332, 6.958], [0.123, 1.37, 0.071], [3.566, 1.219, 5.731]], "Si": [[0.268, 12.948, 5.821], [3.74, 1.311, 12.866], [3.743, 3.695, 12.618], [8.832, 10.314, 0.784], [8.759, 4.439, 8.707], [9.219, 6.39, 1.12], [10.577, 12.129, 7.36], [10.836, 5.424, 9.357], [12.335, 13.425, 0.462], [10.429, 1.917, 12.465], [3.42, 12.967, 2.738], [4.081, 6.054, 5.548], [8.339, 8.535, 4.603], [1.494, 0.917, 4.826], [0.637, 12.897, 9.311], [10.91, 7.617, 2.279], [10.542, 5.252, 5.809], [12.28, 2.256, 5.255], [11.421, 4.073, 12.53], [6.888, 11.63, 0.979], [12.415, 12.41, 4.262], [11.084, 10.95, 5.435], [1.646, 0.407, 12.35], [8.281, 2.299, 11.53], [5.963, 9.82, 6.542]]}}, "run_times": ["melt and quench on a learned NEP in LAMMPS, and an anneal on PET-MAD-S 1.6, 6 runs (100 atoms): 928 to 1,467 s each on 4 vCPUs (AMD EPYC, Intel Xeon).", "r²SCAN+rVV10 relaxation in VASP, 6 runs (100 atoms): 349 to 1,854 s each on 16 vCPUs (AMD EPYC).", "r²SCAN response to a field in VASP, 3 runs (100 atoms): 1,053 to 2,413 s each on 16 vCPUs (AMD EPYC, Intel Xeon).", "r²SCAN+rVV10 force constants in VASP, 3 runs (100 atoms): 621 to 659 s each on 16 vCPUs (AMD EPYC).", "r²SCAN+rVV10 elastic constants in VASP, 6 runs (100 atoms): 591 to 1,026 s each on 16 vCPUs (AMD EPYC, Intel Xeon).", "HSE06 levels in VASP, 4 runs (100 atoms): 116 to 232 s each on 16 vCPUs (AMD EPYC).", "r²SCAN optical spectrum in VASP, 4 runs (100 atoms): 355 to 724 s each on 16 vCPUs (AMD EPYC).", "r²SCAN response to a field in VASP, with no result: 179 s on 16 vCPUs (Intel Xeon)."]}